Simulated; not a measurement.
{"formula": "Ti2NbFe9", "space_group": "R-3m", "property": "magnetic ground state among collinear orders", "method": {"name": "r²SCAN", "program": "dft", "known_error": "On metals of V to Ni other than oxides and halides in our tests, it told rightly whether a magnet has a net moment or is an antiferromagnet in 82 of 96, made strong magnets' net moments 14% too large on average, and gave moments to 13 of 22 that have no magnetic order. Its competing phases and elements may have used any of our builds. Put on one zero, their energies agreed within 0.13 meV per atom in nine of ten, but about one magnetic run in fifty ended in another state."}, "notes": ["The moments are spins alone, and a site's is that within a sphere whose radius is about 0.4 of its atom's shortest bond.", "A label such as Fe1 counts that element's sites, in the structure's order.", "The polarisation is averaged over about 0.1 eV.", "Moments that are too large can reverse the polarisation's sign, as they do in iron.", "r²SCAN puts the magnetic metals Cr, Fe and Co too low in energy beside many of their compounds, so one that has been made can seem unstable, most of all where that element is among its competing phases.", "In our tests r²SCAN made most magnetic metals' net moments too large, a few by over half. A weak moment can be several times too large, and even a large one may not be real."], "caution": "Some of these results are doubtful; see the notes after them.", "structure": {"cell": {"a": 4.819, "c": 23.567}, "sites": [["Ti", "6c", 0, 0, 0.1425], ["Nb", "3a", 0, 0, 0], ["Fe", "3b", 0, 0, 0.5], ["Fe", "6c", 0, 0, 0.333], ["Fe", "18h", 0.1653, 0.8347, 0.2484]], "relaxed_in": "r²SCAN", "starting_structure": "a calculated one from the Alexandria database"}, "values": {"magnetic_order": "ferrimagnetic", "kind_of_order_is_decided_in_this_method": true, "net_moment_μB_per_formula_unit": 17.79, "magnetisation_T": 1.31, "site_moments_μB": {"Ti": -1.06, "Nb": -0.71, "Fe1": 2.38, "Fe2": 2.55, "Fe3": 2.53}, "spin_polarisation_at_fermi_level_percent": 1, "list_of_orders": [{"order": "the ground state's order (spins opposed in none of the Fe1–Fe3 pairs at 2.38 Å, none of the Fe2–Fe3 pairs at 2.43 Å, none at 2.45 Å and all of the Fe3–Ti pairs at 2.76 Å)", "energy_meV_per_magnetic_atom": 0}, {"order": "spins opposed in none of the Fe1–Fe3 pairs at 2.38 Å, none of the Fe2–Fe3 pairs at 2.43 Å, all at 2.45 Å and all of the Fe3–Ti pairs at 2.76 Å", "energy_meV_per_magnetic_atom": 95}, {"order": "spins opposed in none of the Fe1–Fe3 pairs at 2.38 Å, all of the Fe2–Fe3 pairs at 2.43 Å, none at 2.45 Å and all of the Fe3–Ti pairs at 2.76 Å", "energy_meV_per_magnetic_atom": 122}, {"order": "spins opposed in all of the Fe1–Fe3 pairs at 2.38 Å, all of the Fe2–Fe3 pairs at 2.43 Å, none at 2.45 Å and all of the Fe3–Ti pairs at 2.76 Å", "energy_meV_per_magnetic_atom": 281}]}, "ground_state": {"method": "r²SCAN", "program": "dft", "energy_above_hull_meV_per_atom": 83}, "notes_on_the_results": {"notes": ["By their coarse meshes of k-points, the list's energies can be several meV off.", "This is the lowest state found from 86 collinear starts. The list's distances and energies, per Fe, are from rougher runs with fewer k-points, on the structure relaxed from parallel spins. Some spins of a parallel start turned over by themselves, so there is no relaxed parallel state to compare with. The list leaves out further states, from +140 up."]}}